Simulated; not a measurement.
{"formula": "Nb2VIr", "space_group": "Ama2", "property": "optical response and colour of a metal", "method": {"name": "r²SCAN", "program": "dft", "known_error": "In our tests on 21 metals, its reflectance near 633 nm missed the measured one by 4 percentage points in the median, but by 19 to 28 in copper, TiN and AuAl₂, and in an earlier test by 38 in VN."}, "notes": ["The spectrum is that of independent particles, without local fields or spin–orbit coupling. The free electrons' damping isn't calculated, but taken as 0.1 eV. The transitions between bands are smeared by 0.1 eV, and their lifetimes, which would smooth peaks and dips, are left out.", "A reflectance is a flat surface's at normal incidence, and the colour is that of its mirror reflection in daylight. They and ε are means over polarisations. The film is free-standing and has that mean ε, and the sunlight is AM1.5G. The sphere is far smaller than the wavelength, and a value for a range is a mean over photon energy.", "The lowest plasmon is taken as the first energy at which ε₁ rises through zero with an ε₂ under 2, or under 5 if that zero is sharp. The strongest peak of energy loss can lie far higher. Over 8 eV ε₁ often grazes zero, so the plasmon can be many eV wide, and another zero could have counted. Its energy hasn't been tested against measurement."], "structure": {"cell": {"a": 5.063, "b": 7.101, "c": 7.086}, "sites": [["Nb", "4a", 0, 0, 0], ["Nb", "4b", 0.25, 0.1246, 0.3814], ["V", "4b", 0.25, 0.3761, 0.1303], ["Ir", "4b", 0.25, 0.2474, 0.7533]], "relaxed_in": "r²SCAN", "starting_structure": "a calculated one from the Open Quantum Materials Database"}, "values": {"unscreened_plasma_energy_of_free_electrons_eV": 3.94, "least_unscreened_plasma_energy_over_polarisations_eV": 3.87, "polarisation_of_plasmon_and_onset": "none, as they are those of the mean ε", "lowest_plasmon_eV": 10.59, "interband_onset_eV": null, "reflectance_percent": {"450 nm": 62, "550 nm": 67, "633 nm": 66, "650 nm": 66}, "permittivity_at_633_nm": {"ε1": -4.6, "ε2": 40}, "interband_ε2": {"0.5 eV": 82, "0.75 eV": 84, "1 eV": 60, "1.25 eV": 45, "1.5 eV": 48, "2 eV": 39, "3 eV": 18, "5 eV": 14}, "plasmonic_quality_−ε1/ε2_at_633_nm": 0.11, "colour_CIELAB": {"L*": 85, "a*": -1, "b*": 3, "C*": 4}, "sunlight_absorbed_by_an_opaque_piece_percent": 34, "daylight_through_a_10_nm_film_percent": 11, "width_of_hyperbolic_range_eV": 0.0, "absorption_of_a_small_sphere_in_water_um2_per_um3": {"400 to 700 nm": 9.9, "700 to 1350 nm": 2.9}, "mean_interband_ε2_from_800_to_2500_nm": 63}, "ground_state": {"method": "r²SCAN", "program": "dft", "energy_above_hull_meV_per_atom": 49, "magnetic_order": "none"}, "notes_on_the_results": {"notes": ["The free electrons' plasma energy is 3.94 eV (4.0 along a, 3.9 along b and 3.9 along c). The mean ε₁ first rises through zero at 0.49 eV, but with an ε₂ of 94 that is too damped to count as a plasmon. The lowest zero that is sharp, or has little loss, is the plasmon at 10.59 eV.", "The mean ε₂ of the transitions between bands is already over 1 at 0.3 eV, the lowest energy that is looked at, so no onset is given. A clear window, in which it stays under 1 just above the plasmon, is looked for only where the plasmon lies under 5 eV.", "The absorption of a small sphere of it in water has no strong, clear peak between 0.5 and 5 eV, but rises to 39 μm² per μm³ by 5 eV. The sphere's plasmon needs ε₁ near −3.5 and a small ε₂.", "From 0.61 eV to 0.86 eV, ε₁ is negative for one polarisation and positive for another, and that is the widest of several such stretches. But to count as hyperbolic it has to be larger in size than ε₂ in both, and no such range is 0.05 eV wide. Within that stretch it comes nearest at 0.83 eV, where ε is −3.6 + 81i along a, 4.7 + 85i along b and 4.4 + 86i along c."]}, "run_times": {"this_property": ["r²SCAN single point with independent-particle optics (8 atoms, 432 k-points, 137 bands, k·p interpolation between the k-points): 2.5 min on 4 vCPUs (AMD EPYC)."]}}